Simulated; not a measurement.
{"material": "amorphous Dy₀.₆Al₀.₄O₁.₅ on 4H-SiC", "family": "amorphous insulators on GaN and silicon carbide", "design": {"channel": "4H-SiC", "host": "Dy", "guest": "Al", "share": 0.4, "nitrogen": 0}, "what": "one cell of amorphous Dy₀.₆Al₀.₄O₁.₅", "formula": "Al17Dy25O63", "method": "Quenched from the melt with the learned potential PET-MAD, which also gave the vibrations, and relaxed with its cell in r²SCAN (our DFT code). The gap with vibrations is from one snapshot, so its difference from the gap at rest is noisy. A gap is at Γ. It passes over one filled level for every 20 anions, and up to as many empty ones that are spread over fewer than ten atoms. The optical permittivity is from r²SCAN in VASP.", "check_against_measurements": {"summary": "Barriers for holes were compared with 18 photoemission values from three groups, mostly of simple oxides on GaN. A change of insulator within one group's values was 0.63 eV off, against 1.03 eV for predicting no change, but among the metal oxides alone it was hardly better than predicting no change. Barriers for electrons failed the same check (1.6 eV off, no better than no change), and oxynitrides, the interface's own dipole and the other properties are unchecked.", "properties": {"barrier for holes": {"bar": "missed, with an error in a change of 0.63 eV, where 0.5 was allowed and predicting no change gives 1.03", "least_change_taken_as_resolved": "0.65 eV"}}, "failed": {"barrier for electrons": "an error in a change of 1.63 eV, against a bar of 0.50 and 1.60 for predicting no change"}}, "known_limit": "Against 12 measured cases on GaN and SiC, ten of this method's conduction edges were within about 0.8 eV, as often high as low. MgO's was about 3 eV too low, and that of an oxide of Al and Ti 1.5 eV too high. So a change in the barrier for electrons between insulators was no better than predicting none. Where our DFT code holds a lanthanide's 4f shell in the core, it uses pslibrary's PAW files with an added f projector. That projector was set by agreement with VASP, so a repeat in VASP isn't wholly independent.", "caveats": ["The learned potential treated Dy as Y. DFT has Dy with its 4f shell in the core, so the edges leave out any 4f levels.", "By our own rule, a cell is partly crystallised if its cations' strongest Bragg peak is over half a perfect crystal's. Glassy ones have 0.15 to 0.4 of it, and some lie between.", "The hybrid's gaps of these glasses can miss those of real films by about 2 eV either way. Silica's is 9.9 eV against a measured 8.9 (Afanas'ev and Stesmans, 2000), and MgO's barriers on GaN are 2.3 eV for holes and 0.1 for electrons, against a measured 1.2 and 2.8 (Supardan and colleagues, 2019)."], "quench_ps": 14.1, "partly_crystallised": false, "density_g_cm3": 6.423, "optical_permittivity_zz": 3.377, "gap_ev": {"r2scan": 4.24, "hse06": 5.246, "dielectric_dependent_pbe0": 6.409, "dielectric_dependent_pbe0_with_vibrations": 6.207}, "cations": {"Al": {"anions_around": 4.059, "median_bond_angstrom": 1.771}, "Dy": {"anions_around": 6.48, "median_bond_angstrom": 2.299}}, "largest_force_left_ev_angstrom": 0.023, "structure_from_learned_potential": {"lattice_angstrom": [[11.295, 0.0, 0.0], [0.0, 11.295, 0.0], [0.0, 0.0, 11.295]], "sites_fractional": [["Dy", 0.0502, 0.955, 0.0249], ["O", 0.145, 0.0901, 0.4079], ["Dy", 0.4878, 0.3325, 0.1756], ["Dy", 0.1069, 0.6691, 0.0079], ["Al", 0.2393, 0.8602, 0.8588], ["Dy", 0.4516, 0.5043, 0.3933], ["O", 0.2149, 0.3456, 0.5023], ["Dy", 0.1668, 0.1803, 0.8396], ["Dy", 0.1625, 0.8247, 0.3081], ["O", 0.0213, 0.5114, 0.0886], ["Dy", 0.9437, 0.7636, 0.7574], ["O", 0.7817, 0.1695, 0.8494], ["O", 0.6057, 0.2231, 0.0636], ["O", 0.4794, 0.3057, 0.3735], ["O", 0.6135, 0.6382, 0.6842], ["O", 0.4714, 0.6756, 0.2972], ["O", 0.483, 0.0013, 0.9321], ["Al", 0.3249, 0.4412, 0.9038], ["O", 0.3383, 0.4633, 0.2403], ["O", 0.5589, 0.9214, 0.6838], ["Dy", 0.6091, 0.8163, 0.2524], ["Dy", 0.7159, 0.0377, 0.7061], ["O", 0.9159, 0.0045, 0.4183], ["Al", 0.9139, 0.892, 0.3073], ["Al", 0.4039, 0.7762, 0.4117], ["O", 0.2821, 0.5776, 0.9625], ["Dy", 0.6276, 0.2879, 0.8835], ["O", 0.7167, 0.9013, 0.0138], ["O", 0.7757, 0.913, 0.2508], ["O", 0.0614, 0.5307, 0.4087], ["O", 0.0103, 0.4317, 0.633], ["O", 0.4741, 0.4454, 0.8473], ["Dy", 0.9002, 0.4754, 0.9464], ["O", 0.9514, 0.7904, 0.0677], ["Al", 0.2956, 0.3449, 0.6391], ["O", 0.9036, 0.124, 0.0886], ["Dy", 0.2976, 0.2009, 0.3811], ["Dy", 0.7146, 0.0772, 0.1479], ["Al", 0.9101, 0.1645, 0.939], ["O", 0.5314, 0.8633, 0.4313], ["O", 0.7186, 0.3516, 0.5397], ["O", 0.2598, 0.812, 0.4754], ["Al", 0.1079, 0.5231, 0.718], ["Al", 0.9459, 0.6342, 0.4492], ["O", 0.8067, 0.6676, 0.9105], ["Al", 0.6288, 0.7909, 0.7249], ["O", 0.4993, 0.8248, 0.0931], ["O", 0.7261, 0.4521, 0.0287], ["Al", 0.659, 0.5398, 0.1417], ["O", 0.3253, 0.2124, 0.7085], ["O", 0.7213, 0.6813, 0.1462], ["O", 0.2366, 0.4323, 0.7617], ["O", 0.4267, 0.4194, 0.591], ["Dy", 0.6254, 0.5739, 0.8925], ["Dy", 0.0489, 0.0415, 0.5675], ["O", 0.8553, 0.123, 0.5967], ["O", 0.4192, 0.653, 0.5146], ["O", 0.2468, 0.0087, 0.8178], ["Dy", 0.5445, 0.2554, 0.5539], ["Dy", 0.7625, 0.5336, 0.6162], ["Dy", 0.0056, 0.1508, 0.2776], ["O", 0.2608, 0.8402, 0.0162], ["O", 0.9782, 0.299, 0.8926], ["O", 0.001, 0.0596, 0.8736], ["Dy", 0.7851, 0.3755, 0.363], ["Al", 0.5692, 0.8767, 0.965], ["O", 0.3124, 0.7939, 0.7355], ["O", 0.1909, 0.0937, 0.0466], ["O", 0.0726, 0.1973, 0.6741], ["O", 0.5544, 0.0216, 0.2554], ["O", 0.0372, 0.9535, 0.2268], ["Dy", 0.1414, 0.4834, 0.2346], ["O", 0.7736, 0.8519, 0.7274], ["Al", 0.2361, 0.2275, 0.1057], ["Al", 0.5316, 0.0162, 0.4143], ["O", 0.629, 0.4534, 0.267], ["Al", 0.8027, 0.7651, 0.0377], ["O", 0.9736, 0.7635, 0.3686], ["Al", 0.2051, 0.7774, 0.6162], ["O", 0.7584, 0.4281, 0.7876], ["O", 0.7917, 0.1787, 0.312], ["O", 0.9156, 0.6539, 0.603], ["Dy", 0.9023, 0.2798, 0.7024], ["O", 0.5731, 0.175, 0.7323], ["O", 0.0755, 0.8616, 0.6334], ["Dy", 0.3764, 0.9857, 0.1126], ["O", 0.5641, 0.7583, 0.8661], ["O", 0.1922, 0.623, 0.6375], ["O", 0.9689, 0.3037, 0.4106], ["O", 0.8142, 0.5536, 0.4238], ["Dy", 0.3754, 0.671, 0.1211], ["O", 0.342, 0.8699, 0.2683], ["O", 0.5213, 0.5471, 0.0684], ["Al", 0.0659, 0.3948, 0.4902], ["O", 0.4221, 0.0984, 0.4913], ["O", 0.1877, 0.6703, 0.1942], ["Al", 0.798, 0.1005, 0.4491], ["O", 0.2827, 0.3151, 0.9853], ["O", 0.6532, 0.079, 0.4958], ["O", 0.09, 0.8173, 0.8744], ["Dy", 0.4197, 0.0399, 0.7406], ["O", 0.1426, 0.2808, 0.2179], ["O", 0.0281, 0.5819, 0.8351], ["Dy", 0.3972, 0.6019, 0.6881], ["O", 0.3593, 0.1807, 0.1899]]}, "structure_after_r2scan": {"lattice_angstrom": [[11.365, 0.15, 0.006], [0.15, 11.315, 0.071], [0.006, 0.071, 11.119]], "sites_fractional": [["Dy", 0.054, 0.9538, 0.0211], ["O", 0.1476, 0.0815, 0.406], ["Dy", 0.4788, 0.3311, 0.172], ["Dy", 0.105, 0.6686, 0.0092], ["Al", 0.2387, 0.8595, 0.8563], ["Dy", 0.4576, 0.5023, 0.3918], ["O", 0.216, 0.3425, 0.5045], ["Dy", 0.1618, 0.1786, 0.835], ["Dy", 0.1638, 0.8272, 0.3117], ["O", 0.0239, 0.5103, 0.0893], ["Dy", 0.9427, 0.7611, 0.7565], ["O", 0.7807, 0.1743, 0.8484], ["O", 0.6038, 0.225, 0.0624], ["O", 0.4735, 0.3006, 0.3708], ["O", 0.6125, 0.6418, 0.6817], ["O", 0.4806, 0.6743, 0.2967], ["O", 0.4767, 0.0029, 0.9318], ["Al", 0.3291, 0.4476, 0.9086], ["O", 0.3414, 0.4733, 0.2401], ["O", 0.5602, 0.9269, 0.6827], ["Dy", 0.6099, 0.8172, 0.2517], ["Dy", 0.7165, 0.0386, 0.71], ["O", 0.9193, 0.0034, 0.4164], ["Al", 0.9157, 0.8907, 0.3043], ["Al", 0.4069, 0.7746, 0.4115], ["O", 0.2826, 0.5848, 0.9633], ["Dy", 0.6261, 0.2925, 0.8812], ["O", 0.7123, 0.9025, 0.0148], ["O", 0.7758, 0.9125, 0.2536], ["O", 0.0595, 0.5237, 0.4094], ["O", 0.0118, 0.4305, 0.637], ["O", 0.475, 0.4528, 0.8447], ["Dy", 0.9018, 0.4754, 0.9463], ["O", 0.948, 0.7944, 0.0637], ["Al", 0.2978, 0.3477, 0.642], ["O", 0.9021, 0.1236, 0.0891], ["Dy", 0.2967, 0.1957, 0.3862], ["Dy", 0.7136, 0.0781, 0.1487], ["Al", 0.9088, 0.1648, 0.9378], ["O", 0.5325, 0.8595, 0.4349], ["O", 0.7165, 0.3542, 0.5371], ["O", 0.2637, 0.8135, 0.4781], ["Al", 0.1083, 0.5226, 0.7181], ["Al", 0.9458, 0.6311, 0.4464], ["O", 0.8082, 0.6666, 0.9095], ["Al", 0.6286, 0.7936, 0.7215], ["O", 0.4974, 0.826, 0.0924], ["O", 0.7293, 0.454, 0.0319], ["Al", 0.6555, 0.5395, 0.1442], ["O", 0.3216, 0.2153, 0.7154], ["O", 0.7195, 0.6796, 0.1448], ["O", 0.2382, 0.4333, 0.7673], ["O", 0.4276, 0.4164, 0.5914], ["Dy", 0.6287, 0.5766, 0.8928], ["Dy", 0.0476, 0.0377, 0.5679], ["O", 0.854, 0.1202, 0.5974], ["O", 0.4198, 0.6491, 0.5134], ["O", 0.242, 0.0059, 0.8054], ["Dy", 0.5473, 0.2555, 0.5503], ["Dy", 0.7601, 0.5371, 0.6127], ["Dy", 0.0069, 0.1495, 0.2757], ["O", 0.2557, 0.8512, 0.018], ["O", 0.9774, 0.2972, 0.8902], ["O", 0.9972, 0.0588, 0.8679], ["Dy", 0.7874, 0.3753, 0.3601], ["Al", 0.5671, 0.879, 0.9638], ["O", 0.3114, 0.7851, 0.737], ["O", 0.1845, 0.1061, 0.0399], ["O", 0.0697, 0.1969, 0.6674], ["O", 0.5538, 0.0203, 0.2585], ["O", 0.0375, 0.9534, 0.2238], ["Dy", 0.1462, 0.4853, 0.2374], ["O", 0.7726, 0.8512, 0.7253], ["Al", 0.2364, 0.2306, 0.1083], ["Al", 0.5341, 0.0123, 0.4208], ["O", 0.6242, 0.4492, 0.2688], ["Al", 0.8014, 0.7649, 0.0366], ["O", 0.9766, 0.7607, 0.3665], ["Al", 0.2042, 0.7735, 0.6166], ["O", 0.7582, 0.4314, 0.7863], ["O", 0.7921, 0.1789, 0.3105], ["O", 0.9128, 0.6517, 0.6015], ["Dy", 0.8991, 0.2802, 0.6976], ["O", 0.5711, 0.1774, 0.7336], ["O", 0.0723, 0.8557, 0.6305], ["Dy", 0.3747, 0.9856, 0.1127], ["O", 0.5667, 0.7612, 0.8655], ["O", 0.192, 0.6197, 0.6346], ["O", 0.9676, 0.2968, 0.4182], ["O", 0.8158, 0.5532, 0.4182], ["Dy", 0.375, 0.6741, 0.1251], ["O", 0.344, 0.8622, 0.2676], ["O", 0.5213, 0.5498, 0.0659], ["Al", 0.0656, 0.3876, 0.4936], ["O", 0.425, 0.0959, 0.5005], ["O", 0.1859, 0.6731, 0.1962], ["Al", 0.7992, 0.0976, 0.448], ["O", 0.3028, 0.3271, 0.0048], ["O", 0.6558, 0.0769, 0.4965], ["O", 0.0917, 0.8158, 0.8718], ["Dy", 0.4187, 0.0445, 0.7374], ["O", 0.1445, 0.2824, 0.2244], ["O", 0.0285, 0.583, 0.8363], ["Dy", 0.3987, 0.6003, 0.6907], ["O", 0.3564, 0.1749, 0.1939]]}, "run_times": ["r²SCAN and HSE06 on the channel's crystal in our DFT code (8 atoms): 8 s on 16 vCPUs (Intel Xeon).", "melt, quench and vibrations of the glass with PET-MAD, 6 runs (105 atoms): 849 to 992 s each on 4 vCPUs (Intel Xeon).", "r²SCAN relaxation of the glass in our DFT code, 6 runs (105 atoms): 105 to 225 s each on 16 vCPUs (AMD EPYC).", "levels of the glass in our DFT code, once with HSE06 and twice with dielectric-dependent PBE0, 6 runs (105 atoms): 198 to 584 s each on 16 vCPUs (AMD EPYC, Intel Xeon).", "melt and quench of the insulator on the channel with PET-MAD, 10 runs (280 atoms): 1,098 to 1,620 s each on 16 vCPUs (AMD EPYC).", "r²SCAN relaxation of the stack in our DFT code, 10 runs (376 atoms): 215 to 518 s each on 16 vCPUs (Intel Xeon)."]}